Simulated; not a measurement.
{"formula": "Ba2IrAuGe", "space_group": "P4/nmm", "property": "electric field gradients and quadrupole couplings", "method": {"name": "r²SCAN", "program": "dft", "known_error": "These runs use's own PAW data, which differ from the ground state's."}, "notes": ["The gradients are for atoms at rest. Vzz is the tensor's principal value of largest size. A coupling is the size of eQVzz/h, for the isotope's tabulated quadrupole moment Q (Stone, IAEA, INDC(NDS)-0833, 2021). A site's number counts its element's sites in the structure's order.", "Spin–orbit coupling is left out, which can move the gradients at and beside Ir and Au. In our tests it moved some heavy elements' by next to nothing, and Bi's in Bi₂Se₃ by over half."], "caution": "Some of these results are doubtful; see the notes after them.", "values": {"sites": {"Ba1": {"Vzz_1e21_V_per_m2": -12.2, "asymmetry": 0.0, "isotope": "137Ba", "quadrupole_coupling_size_MHz": 69.6, "highest_NQR_line_MHz": 34.8}, "Ba2": {"Vzz_1e21_V_per_m2": 1.62, "asymmetry": 0.0, "isotope": "137Ba", "quadrupole_coupling_size_MHz": 9.26, "highest_NQR_line_MHz": 4.63}, "Ir": {"Vzz_1e21_V_per_m2": -0.32, "asymmetry": 0.0, "isotope": "191Ir", "quadrupole_coupling_size_MHz": 6.24, "highest_NQR_line_MHz": 3.12}, "Au": {"Vzz_1e21_V_per_m2": -24.5, "asymmetry": 0.0, "Vzz_axis": "along c (towards a neighbouring Ba)", "isotope": "197Au", "quadrupole_coupling_size_MHz": 325, "highest_NQR_line_MHz": 162}, "Ge": {"Vzz_1e21_V_per_m2": -1.72, "asymmetry": 0.0, "isotope": "73Ge", "quadrupole_coupling_size_MHz": 8.15, "highest_NQR_line_MHz": 1.36}}}, "structure": {"origin_choice": 2, "cell": {"a": 4.364, "c": 16.338}, "sites": [["Ba", "2c", 0.25, 0.25, 0.1679], ["Ba", "2c", 0.25, 0.25, 0.5927], ["Ir", "2a", 0.75, 0.25, 0], ["Au", "2c", 0.25, 0.25, 0.3794], ["Ge", "2c", 0.25, 0.25, 0.9242]], "relaxed_in": "r²SCAN", "starting_structure": "a calculated one from the Alexandria database"}, "ground_state": {"method": "r²SCAN", "program": "dft", "energy_above_hull_meV_per_atom": 64, "magnetic_order": "none"}, "notes_on_the_results": {"notes": ["By Löwdin's projections in the DFT code, Au's d orbitals hold 9.69 electrons, and dxy + dx²−y² − (dxz + dyz)/2 − dz² is −0.02, with z along the axis of Vzz. These counts move charge from anions to cations, so they compare only between sites with like neighbours, and to about 0.03 electron. A positive imbalance makes Vzz more positive, but uneven p orbitals, which aren't counted, often outweigh it.", "The gradient at Au is less sure than the known error says. Those of linear gold(I) were 11 to 38% too small, and those of square-planar gold(III) up to 1.9 mm/s off, most of all where the measured one is near zero.", "The gradient at Ir is less sure than the known error says.", "At Ba1, Ba2, Ir and Ge, a coarser mesh of k-points may change the gradient by up to a quarter, or by 0.04 × 10²¹ V/m² where it is small."]}, "run_times": {"this_property": ["r²SCAN single point with electric field gradients (10 atoms, 1,352 k-points): 2.6 min on 4 vCPUs (Intel Xeon).", "r²SCAN single point with electric field gradients on a coarser k-mesh as a check (10 atoms, 676 k-points): 57 s on 4 vCPUs (Intel Xeon).", "r²SCAN single point (10 atoms, 363 k-points): 32 s on 4 vCPUs (AMD EPYC).", "Together these used 16 vCPU-minutes."]}}